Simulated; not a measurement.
{"formula": "HfTiCl6", "space_group": "P-31c", "property": "band gap", "method": {"name": "HSE06, without phonons or spin–orbit coupling, but for the values that name the coupling", "program": "dft", "known_error": "In our tests on 44 magnetic insulators of 3d metals, HSE06 missed the measured gap, mostly an edge of absorption, by 0.7 eV on average, and was usually too wide."}, "notes": ["Whether the gap is direct is judged in the zone of the magnetic cell, which is twice as large as the crystal's primitive cell and folds its bands.", "HSE06 can hold up moments and open a false gap in a compound that is really a metal, as many with one d electron or a mixed valence are.", "That is with the moments along c, and is only an estimate, since a magnet's band edges may be other states in the two methods.", "The remaining notes are on the crystal's structure and ground state.", "r²SCAN+U+rVV10 can choose the wrong magnetic order, or give one to a crystal that really has none."], "values": {"band_gap_eV": 2.0, "gap_type": "indirect", "least_direct_gap_eV": 2.04, "band_gap_with_spin_orbit_eV": 1.98, "sizes_of_the_largest_moments_within_atomic_spheres_μB": {"Ti": 1.52}}, "structure": {"cell": {"a": 6.293, "c": 11.664}, "sites": [["Hf", "2c", "1/3", "2/3", 0.25], ["Ti", "2a", 0, 0, 0.25], ["Cl", "12i", 0.0151, 0.3444, 0.1292]], "relaxed_in": "r²SCAN+U+rVV10 (U = 1.4 eV on Ti)", "starting_structure": "a calculated one from the Open Quantum Materials Database"}, "ground_state": {"method": "r²SCAN+U+rVV10", "program": "dft", "energy_above_hull_meV_per_atom": 0, "band_gap_eV": 1.5, "band_gap_with_spin_orbit_eV": 1.48, "magnetic_order": "antiferromagnetic"}, "notes_on_the_results": {"notes": ["The gap with spin–orbit coupling is HSE06's, less the 0.02 eV that the coupling takes from the gap in r²SCAN+U+rVV10 on this structure."]}, "run_times": {"this_property": ["HSE06 single point with band energies (32 atoms, 8 k-points, bands at 4 k-points, spin-polarised): 74 s on 32 vCPUs (Intel Xeon)."]}}